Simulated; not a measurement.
{"series": "recombinative desorption, as the site's atoms change (reaction: Br* + H* → HBr(g); crystal: Ge; face: (001)-2×1; cover of the other sites: H; site: facing atoms of two dimer rows)", "what_changes": "the site's atoms", "about": "These values are gathered from the members' own records, and the series may have further members that aren't given here. A pair of members is compared in the methods that have both. The methods disagree on it if two put it in opposite orders, each by more than any stated margin, and it's otherwise too close to tell if one is within that margin. Signs are counted likewise. A percentage is null where the mean size is within the margin. Agreement between methods doesn't show that they're right.", "quantities": [{"quantity": "the largest rise on the whole way from the reactants to the products, any desorption included, in eV", "methods_and_checks": ["Plane-wave PAW DFT on slabs in the DFT code, with no zero-point terms. A learned potential proposed the structures, r²SCAN+rVV10 converged them, and any other method is a single point on those. This sort of step missed our check against measurements. Against 6 measured barriers to the desorption of H₂ from Si, Ge and diamond, and of HCl and HBr from Ge, with zero-point terms added and the lowest of our mechanisms for each, r²SCAN+rVV10 was off by 0.33 eV on average (15% of their mean size), and too high in 4. On the same structures the error was 0.34 eV (15%) in HSE06-D3(BJ), 0.43 eV (19%) in rev-vdW-DF2, 0.49 eV (21%) in RPBE. Of 8 differences over 0.3 eV between those cases, r²SCAN+rVV10 had the right sign in 8, and was off by 0.63 eV (39%) on average. Most of the references rest on desorption peaks with an assumed prefactor, and are uncertain by about 15%. The largest misses, on diamond, are each for one mechanism. RPBE has no dispersion term, so can put a state that dispersion binds, as it does a large adsorbed molecule, far too high. The methods' agreement is therefore also counted without it."], "members": [{"member": "at facing atoms of two dimer rows (Ge–Br and Ge–H)", "note": "Its own record lists a doubt.", "r²SCAN+rVV10": 2.58, "HSE06-D3(BJ)": 2.65, "rev-vdW-DF2": 2.38, "RPBE": 2.11}, {"member": "at facing atoms of two dimer rows (Ge–Br and Sn–H)", "note": "No saddle was found. Its own record lists a doubt.", "r²SCAN+rVV10": 2.24, "HSE06-D3(BJ)": 2.34, "rev-vdW-DF2": 2.05, "RPBE": 1.73}], "agreement": {"margin": 0.03, "all methods but RPBE": {"on_each_member's_sign": {"agree": 2, "disagree": 0}, "on_each_pair's_order": {"agree": 1, "disagree": 0}}, "all methods": {"on_each_member's_sign": {"agree": 2, "disagree": 0}, "on_each_pair's_order": {"agree": 1, "disagree": 0}}, "HSE06-D3(BJ) against r²SCAN+rVV10": {"on_each_member's_sign": {"agree": 2, "disagree": 0}, "on_each_pair's_order": {"agree": 1, "disagree": 0}, "mean_difference": 0.085, "mean_absolute_difference_as_percent_of_the_mean_size": 3.5, "mean_absolute_difference_in_changes_between_members_as_percent_of_their_mean_size": 8.8}, "rev-vdW-DF2 against r²SCAN+rVV10": {"on_each_member's_sign": {"agree": 2, "disagree": 0}, "on_each_pair's_order": {"agree": 1, "disagree": 0}, "mean_difference": -0.195, "mean_absolute_difference_as_percent_of_the_mean_size": 8.1, "mean_absolute_difference_in_changes_between_members_as_percent_of_their_mean_size": 2.9}, "RPBE against r²SCAN+rVV10": {"on_each_member's_sign": {"agree": 2, "disagree": 0}, "on_each_pair's_order": {"agree": 1, "disagree": 0}, "mean_difference": -0.49, "mean_absolute_difference_as_percent_of_the_mean_size": 20.3, "mean_absolute_difference_in_changes_between_members_as_percent_of_their_mean_size": 11.8}}}, {"quantity": "the reaction energy, in eV", "methods_and_checks": ["Plane-wave PAW DFT on slabs in the DFT code, with no zero-point terms. A learned potential proposed the structures, r²SCAN+rVV10 converged them, and any other method is a single point on those. This sort of step missed our check against measurements. Against 6 measured barriers to the desorption of H₂ from Si, Ge and diamond, and of HCl and HBr from Ge, with zero-point terms added and the lowest of our mechanisms for each, r²SCAN+rVV10 was off by 0.33 eV on average (15% of their mean size), and too high in 4. On the same structures the error was 0.34 eV (15%) in HSE06-D3(BJ), 0.43 eV (19%) in rev-vdW-DF2, 0.49 eV (21%) in RPBE. Of 8 differences over 0.3 eV between those cases, r²SCAN+rVV10 had the right sign in 8, and was off by 0.63 eV (39%) on average. Most of the references rest on desorption peaks with an assumed prefactor, and are uncertain by about 15%. The largest misses, on diamond, are each for one mechanism. RPBE has no dispersion term, so can put a state that dispersion binds, as it does a large adsorbed molecule, far too high. The methods' agreement is therefore also counted without it."], "members": [{"member": "at facing atoms of two dimer rows (Ge–Br and Ge–H)", "note": "Its own record lists a doubt.", "r²SCAN+rVV10": 2.58, "HSE06-D3(BJ)": 2.65, "rev-vdW-DF2": 2.38, "RPBE": 2.06}, {"member": "at facing atoms of two dimer rows (Ge–Br and Sn–H)", "note": "Its own record lists a doubt.", "r²SCAN+rVV10": 2.24, "HSE06-D3(BJ)": 2.34, "rev-vdW-DF2": 2.05, "RPBE": 1.73}], "agreement": {"margin": 0.03, "all methods but RPBE": {"on_each_member's_sign": {"agree": 2, "disagree": 0}, "on_each_pair's_order": {"agree": 1, "disagree": 0}}, "all methods": {"on_each_member's_sign": {"agree": 2, "disagree": 0}, "on_each_pair's_order": {"agree": 1, "disagree": 0}}, "HSE06-D3(BJ) against r²SCAN+rVV10": {"on_each_member's_sign": {"agree": 2, "disagree": 0}, "on_each_pair's_order": {"agree": 1, "disagree": 0}, "mean_difference": 0.085, "mean_absolute_difference_as_percent_of_the_mean_size": 3.5, "mean_absolute_difference_in_changes_between_members_as_percent_of_their_mean_size": 8.8}, "rev-vdW-DF2 against r²SCAN+rVV10": {"on_each_member's_sign": {"agree": 2, "disagree": 0}, "on_each_pair's_order": {"agree": 1, "disagree": 0}, "mean_difference": -0.195, "mean_absolute_difference_as_percent_of_the_mean_size": 8.1, "mean_absolute_difference_in_changes_between_members_as_percent_of_their_mean_size": 2.9}, "RPBE against r²SCAN+rVV10": {"on_each_member's_sign": {"agree": 2, "disagree": 0}, "on_each_pair's_order": {"agree": 1, "disagree": 0}, "mean_difference": -0.515, "mean_absolute_difference_as_percent_of_the_mean_size": 21.4, "mean_absolute_difference_in_changes_between_members_as_percent_of_their_mean_size": 2.9}}}]}